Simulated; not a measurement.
{"material": "amorphous SiO₂/largely crystalline HfO₂ with an oxide layer of 50% Ag and 50% V", "family": "dipole layers between amorphous silica and largely crystalline hafnia", "design": {"dopant": "Ag", "codopant": "V", "share": 50}, "added_cations_1e14_per_cm2": {"Ag": 3.63, "V": 3.63}, "method": "Learned potentials made this structure. NEP89 quenched the two films, and PET-MAD relaxed them, and then, with every mass set to 25 u, melted the middle of the stack at 5000 K, held it at 3200 K for 4.5 ps, cooled it to 1400 K in 9 ps and then to 100 K, and relaxed it. r²SCAN at 500 eV (PAW, Γ point, dipole correction) then relaxed it for up to 12 steps, towards 0.12 eV/Å. Atoms tagged 0 stayed where the potentials put them, and those tagged 2 moved as one body. The undoped stacks' and crystalline oxides' values were calculated beforehand in the DFT code, with the same PAW files. A threshold shift is the vacuum step of a blank, which is the same stack with a layer of HfO₂, less this stack's.", "check_against_measurements": "This method missed its check: for six elements, differences between mean shifts were 0.32 V off, where 0.25 was allowed and predicting no change gives 0.44. That supports a large change's direction, and not its size. The other quantities are unchecked. No measured shift was compared for Ag. No measured shift was compared for V.", "limits": "There is no silicon channel, gate metal or fixed charge, and the layer was put at the interface by hand. The potentials have no explicit long-range electrostatics. PET-MAD's energies favour large dipoles more than r²SCAN's do, so it probably exaggerates differences between layers. The slab's free faces can set its gap. The melt's height is fixed by an assumed volume for each oxide, which the added thickness mostly repeats.", "note": "This is one small glass. Its step scatters from glass to glass by 0.6 to 1.2 V, depending on the layer, so only the mean of many is a prediction. A state's shares are as the DFT code divides it among the atoms, and another division would give other shares.", "zero_of_the_shifts": "The blank only adds HfO₂ to HfO₂, which should shift nothing, yet its vacuum step lies 0.26 ± 0.05 V from that of the stack with no layer, for an unknown cause. So the zero of these shifts is unsure by about that much, and those from the blank were mostly more negative than the measured ones.", "threshold_shift_of_all_cells_V": {"mean": -0.588, "standard_error": 0.077, "cells": 123, "mean_from_the_stack_with_no_layer": -0.32}, "r2SCAN": {"vacuum_step_hafnia_less_silica_eV": -1.684, "slab_gap_eV": 1.833, "highest_filled_state_shares": {"O": 0.35, "Si": 0.0, "Hf": 0.03, "Ag": 0.6, "V": 0.02}, "lowest_empty_state_shares": {"O": 0.25, "Si": 0.01, "Hf": 0.02, "Ag": 0.0, "V": 0.71}, "threshold_shift_V": 0.009, "largest_force_left_eV_per_angstrom": 0.063, "dopants": {"Ag": {"effective_coordination_number": 3.05, "oxygen_bond_angstrom": 2.289, "share_of_its_oxygens_on_Si": 0.58, "share_of_its_oxygens_on_Hf": 0.5}, "V": {"effective_coordination_number": 3.62, "oxygen_bond_angstrom": 1.72, "share_of_its_oxygens_on_Si": 0.35, "share_of_its_oxygens_on_Hf": 0.47}}, "Si_O_Si_bridges": 42, "oxygens_on_one_Si": 13, "O_O_bonds": 0}, "structure_from_the_learned_potentials": {"cell_angstrom": [10.5, 10.5, 30.0], "elements": "O O O Si O O O Si Si Si O O O O Si O O O O O O O O O O Si Si O O O Si Si O Si O O Si O O O Si Si Si O Si O O Si O O O O O O O O Si O Si O O Si Si O Si O Si Si O Si O O O Hf O O Hf O O Hf O O O Hf O O Hf Hf Hf O O Hf Hf O O O Hf Hf O O O O O O O Hf O Hf Hf Hf O O O O O O O Hf O O Hf O O Hf O Hf O O O Hf Hf O Hf O O O O O O O O Hf Hf O O Ag V O O V O O O O Ag V V O Ag O Ag O O O", "tags": "10011101101011011000001010011010111000100000101001110010001011000011011122122111111212222111221121222212211112121222111122112111111121211222212111111111111111111111", "positions_angstrom": [[9.623, 3.269, 13.592], [8.244, 7.063, 5.491], [1.873, 1.411, 7.31], [1.775, 9.33, 13.678], [1.927, 4.928, 12.858], [2.2, 6.139, 10.498], [1.326, 9.439, 7.579], [7.428, 6.03, 11.301], [10.306, 2.777, 9.986], [7.905, 9.722, 8.786], [7.144, 3.168, 12.702], [9.821, 8.393, 6.769], [7.447, 10.068, 12.653], [2.889, 8.205, 13.321], [4.308, 3.884, 6.699], [2.98, 5.329, 15.353], [5.719, 3.096, 10.52], [9.495, 9.501, 9.116], [7.973, 9.884, 5.575], [5.726, 4.216, 5.976], [7.394, 2.097, 5.843], [3.8, 10.243, 7.804], [4.95, 2.514, 16.102], [7.485, 3.846, 7.892], [7.436, 5.889, 9.695], [7.238, 3.66, 6.279], [0.405, 1.994, 7.059], [1.052, 3.654, 10.659], [6.025, 5.386, 11.824], [1.698, 5.361, 8.046], [6.618, 10.48, 14.012], [2.68, 9.256, 8.427], [3.552, 4.037, 10.893], [1.777, 0.294, 11.033], [9.14, 2.488, 11.194], [7.784, 0.582, 7.905], [1.443, 4.853, 6.515], [3.001, 4.612, 6.005], [4.813, 3.398, 13.266], [8.394, 4.509, 5.501], [8.338, 4.94, 8.75], [3.43, 1.327, 7.699], [1.965, 6.646, 8.985], [0.536, 7.417, 9.042], [6.754, 8.984, 11.604], [4.382, 4.26, 8.303], [9.463, 4.209, 9.594], [0.031, 8.687, 8.172], [7.431, 8.528, 7.747], [2.404, 9.746, 9.961], [2.922, 1.192, 11.763], [5.276, 8.806, 12.22], [0.649, 3.451, 6.422], [0.347, 5.81, 5.712], [6.994, 9.65, 10.132], [4.195, 2.248, 6.612], [9.213, 5.822, 6.027], [9.158, 5.789, 7.654], [5.749, 3.804, 11.989], [9.852, 1.128, 6.179], [2.536, 0.113, 14.359], [1.909, 4.525, 14.456], [8.248, 0.815, 6.351], [3.086, 7.684, 8.366], [8.273, 8.459, 6.332], [10.147, 2.132, 8.454], [2.094, 4.703, 11.254], [4.347, 3.336, 9.653], [3.798, 1.894, 9.172], [8.711, 3.566, 12.308], [0.602, 1.212, 10.481], [7.559, 7.582, 11.687], [9.247, 1.035, 22.234], [5.324, 9.872, 22.934], [5.787, 2.387, 20.274], [4.05, 2.729, 24.132], [5.523, 6.192, 22.622], [5.456, 9.461, 20.818], [9.577, 7.946, 21.752], [3.005, 6.838, 16.636], [2.213, 2.924, 14.484], [6.708, 3.539, 17.979], [7.437, 1.046, 14.906], [2.943, 7.755, 23.878], [7.261, 6.118, 18.996], [1.155, 4.405, 22.439], [5.417, 2.659, 22.592], [7.877, 0.992, 23.77], [0.486, 6.401, 22.422], [1.082, 7.247, 16.885], [8.027, 9.441, 19.762], [3.647, 7.765, 20.215], [2.703, 4.408, 23.741], [3.504, 9.71, 24.327], [9.169, 3.892, 22.101], [7.324, 6.867, 21.604], [0.085, 2.603, 22.699], [9.528, 10.129, 18.446], [6.123, 8.141, 23.423], [6.972, 5.98, 24.119], [3.91, 4.312, 22.096], [6.438, 4.378, 22.215], [5.042, 6.145, 20.589], [8.837, 9.513, 23.732], [1.249, 8.35, 22.969], [6.338, 2.718, 14.749], [1.693, 2.606, 20.505], [4.901, 2.34, 18.112], [6.191, 4.672, 19.862], [8.098, 7.614, 23.293], [0.792, 0.419, 17.982], [9.246, 2.662, 24.251], [0.102, 10.237, 20.257], [1.572, 2.738, 24.304], [1.674, 6.164, 24.183], [1.227, 0.746, 22.763], [4.267, 4.076, 19.109], [8.424, 7.356, 19.972], [5.333, 0.938, 13.678], [3.865, 7.166, 18.336], [10.335, 9.842, 22.17], [3.977, 7.782, 22.22], [6.112, 9.118, 14.712], [1.878, 0.724, 19.646], [6.261, 0.049, 24.509], [3.464, 1.698, 13.527], [2.743, 9.492, 19.979], [8.227, 3.785, 19.923], [5.834, 0.544, 18.291], [0.042, 5.892, 18.207], [2.599, 4.421, 20.272], [7.778, 3.959, 15.365], [8.009, 4.306, 23.617], [5.047, 6.67, 13.95], [6.54, 0.931, 22.205], [9.67, 7.948, 18.267], [1.738, 5.04, 18.53], [6.771, 2.745, 24.1], [9.402, 6.038, 23.629], [3.927, 0.933, 22.256], [4.128, 6.02, 24.141], [6.586, 0.37, 20.106], [2.803, 1.128, 23.902], [10.015, 6.047, 20.097], [9.188, 9.657, 16.473], [6.413, 9.521, 16.864], [10.124, 8.233, 16.097], [1.124, 9.852, 12.261], [8.621, 5.158, 11.99], [9.516, 3.67, 15.334], [0.467, 4.764, 15.234], [9.132, 7.087, 15.654], [3.191, 1.397, 18.264], [0.62, 8.772, 14.676], [3.533, 10.104, 16.929], [8.341, 3.18, 18.434], [4.608, 8.165, 13.884], [2.18, 6.396, 20.885], [9.452, 0.282, 11.992], [8.498, 1.427, 18.678], [1.477, 1.484, 16.18], [3.856, 8.324, 15.69], [9.459, 4.282, 17.555], [9.83, 2.241, 15.984]]}, "structure_after_r2SCAN": {"cell_angstrom": [10.5, 10.5, 30.0], "elements": "O O O Si O O O Si Si Si O O O O Si O O O O O O O O O O Si Si O O O Si Si O Si O O Si O O O Si Si Si O Si O O Si O O O O O O O O Si O Si O O Si Si O Si O Si Si O Si O O O Hf O O Hf O O Hf O O O Hf O O Hf Hf Hf O O Hf Hf O O O Hf Hf O O O O O O O Hf O Hf Hf Hf O O O O O O O Hf O O Hf O O Hf O Hf O O O Hf Hf O Hf O O O O O O O O Hf Hf O O Ag V O O V O O O O Ag V V O Ag O Ag O O O", "tags": "10011101101011011000001010011010111000100000101001110010001011000011011122122111111212222111221121222212211112121222111122112111111121211222212111111111111111111111", "positions_angstrom": [[9.756, 3.259, 13.516], [8.244, 7.063, 5.491], [1.873, 1.411, 7.31], [1.889, 9.294, 13.612], [2.011, 4.942, 12.838], [2.226, 6.143, 10.49], [1.326, 9.439, 7.579], [7.488, 6.027, 11.304], [10.334, 2.779, 9.97], [7.905, 9.722, 8.786], [7.239, 3.15, 12.668], [9.821, 8.393, 6.769], [7.55, 10.011, 12.688], [2.947, 8.129, 13.222], [4.308, 3.884, 6.699], [3.164, 5.25, 15.308], [5.756, 3.086, 10.493], [9.495, 9.501, 9.116], [7.973, 9.884, 5.575], [5.726, 4.216, 5.976], [7.394, 2.097, 5.843], [3.8, 10.243, 7.804], [5.122, 2.595, 16.067], [7.485, 3.846, 7.892], [7.46, 5.898, 9.698], [7.238, 3.66, 6.279], [0.405, 1.994, 7.059], [1.052, 3.685, 10.667], [6.097, 5.357, 11.819], [1.698, 5.361, 8.046], [6.7, 10.425, 14.031], [2.68, 9.256, 8.427], [3.571, 4.024, 10.873], [1.83, 0.313, 11.006], [9.167, 2.454, 11.155], [7.784, 0.582, 7.905], [1.443, 4.853, 6.515], [3.001, 4.612, 6.005], [4.904, 3.359, 13.23], [8.394, 4.509, 5.501], [8.338, 4.94, 8.75], [3.43, 1.327, 7.699], [1.965, 6.646, 8.985], [0.536, 7.417, 9.042], [6.815, 8.975, 11.618], [4.382, 4.26, 8.303], [9.464, 4.204, 9.588], [0.031, 8.687, 8.172], [7.431, 8.528, 7.747], [2.418, 9.732, 9.958], [3.016, 1.182, 11.704], [5.336, 8.822, 12.228], [0.649, 3.451, 6.422], [0.347, 5.81, 5.712], [7.023, 9.652, 10.148], [4.195, 2.248, 6.612], [9.213, 5.822, 6.027], [9.158, 5.789, 7.654], [5.834, 3.778, 11.966], [9.852, 1.128, 6.179], [2.734, 0.026, 14.293], [2.061, 4.498, 14.408], [8.248, 0.815, 6.351], [3.086, 7.684, 8.366], [8.273, 8.459, 6.332], [10.147, 2.132, 8.454], [2.13, 4.708, 11.237], [4.37, 3.328, 9.645], [3.798, 1.894, 9.172], [8.8, 3.562, 12.262], [0.668, 1.242, 10.461], [7.622, 7.574, 11.696], [9.587, 1.125, 22.103], [5.664, 9.961, 22.804], [6.076, 2.476, 20.176], [4.39, 2.819, 24.002], [5.863, 6.282, 22.491], [5.76, 9.52, 20.659], [9.911, 8.032, 21.623], [3.177, 6.677, 16.687], [2.342, 2.886, 14.395], [6.994, 3.568, 17.877], [7.517, 0.981, 14.948], [3.283, 7.844, 23.748], [7.606, 6.171, 18.873], [1.495, 4.495, 22.309], [5.757, 2.749, 22.461], [8.217, 1.082, 23.64], [0.825, 6.491, 22.291], [1.283, 7.241, 16.719], [8.314, 9.473, 19.638], [4.065, 7.977, 20.087], [3.043, 4.498, 23.611], [3.844, 9.799, 24.197], [9.51, 3.979, 21.973], [7.66, 6.945, 21.483], [0.424, 2.693, 22.568], [9.8, 10.178, 18.318], [6.462, 8.23, 23.293], [7.312, 6.069, 23.989], [4.249, 4.402, 21.966], [6.777, 4.467, 22.084], [5.377, 6.237, 20.46], [9.177, 9.603, 23.602], [1.588, 8.439, 22.839], [6.482, 2.681, 14.696], [2.0, 2.753, 20.352], [5.137, 2.4, 18.046], [6.497, 4.749, 19.741], [8.438, 7.703, 23.163], [1.036, 0.521, 17.863], [9.586, 2.752, 24.121], [0.391, 10.298, 20.123], [1.912, 2.828, 24.174], [2.013, 6.253, 24.052], [1.567, 0.836, 22.633], [4.564, 4.178, 18.988], [8.753, 7.411, 19.865], [5.47, 0.933, 13.645], [4.199, 7.323, 18.24], [10.674, 9.932, 22.04], [4.316, 7.872, 22.09], [6.138, 9.085, 14.724], [2.131, 0.841, 19.535], [6.6, 0.139, 24.379], [3.59, 1.641, 13.454], [3.041, 9.638, 19.893], [8.502, 3.823, 19.825], [6.092, 0.617, 18.206], [0.299, 5.93, 18.07], [2.937, 4.587, 20.178], [7.941, 3.925, 15.311], [8.349, 4.395, 23.487], [5.142, 6.624, 13.867], [6.88, 1.02, 22.075], [9.978, 7.983, 18.15], [2.115, 5.265, 18.328], [7.11, 2.834, 23.97], [9.742, 6.128, 23.499], [4.266, 1.022, 22.126], [4.468, 6.11, 24.01], [6.914, 0.462, 19.971], [3.142, 1.218, 23.772], [10.358, 6.094, 19.971], [9.337, 9.647, 16.406], [6.511, 9.419, 16.88], [10.269, 8.218, 16.021], [1.198, 9.889, 12.246], [8.693, 5.156, 11.978], [9.665, 3.636, 15.263], [0.629, 4.725, 15.197], [9.268, 7.062, 15.604], [3.453, 1.422, 18.153], [0.707, 8.778, 14.588], [3.664, 10.058, 16.801], [8.608, 3.195, 18.343], [4.643, 8.103, 13.862], [2.527, 6.51, 20.783], [9.538, 0.304, 12.079], [8.734, 1.435, 18.636], [1.733, 1.664, 16.154], [3.906, 8.185, 15.626], [9.736, 4.274, 17.469], [9.948, 2.196, 15.913]]}, "run_times": ["melt and quench of 2 cells with the learned potential PET-MAD, 64 runs (164 atoms): 2,254 to 5,257 s each on 4 vCPUs (AMD EPYC, Intel Xeon).", "r²SCAN relaxation, 126 runs (164 atoms): 85 to 1,202 s each on 16 vCPUs (AMD EPYC, Intel Xeon).", "HSE06 single point, 4 runs (164 atoms): 884 to 1,703 s each on 16 vCPUs (Intel Xeon)."]}